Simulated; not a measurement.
{"formula": "Fe2TiSi", "space_group": "Fm-3m", "property": "lattice thermal conductivity", "of": {"temperature_K": 600}, "method": {"name": "the phonons' Boltzmann equation with three-phonon, four-phonon and isotope scattering, and wave-like tunnelling between branches, on forces from r²SCAN", "program": "The DFT code, phono3py 4.13 and FourPhonon 1.3, with our own scripts for the force constants", "known_error": "In our test of r²SCAN near 300 K on 44 crystals that are bonded in three dimensions, it lay typically 13% above single crystals' measured values and 50% above polycrystals', and one in ten was off by a factor of 2."}, "notes": ["The crystal is taken as perfectly ordered, and any mixing of its elements on one kind of site, as in a solid solution, would usually lower the conductivity, and greatly if their masses differ widely.", "The conductivity is a mean over directions, for the perfect lattice as it is at 0 K, whether or not that survives to this temperature.", "The force constants were fitted to the forces in 72 randomly displaced supercells, with Born charges found by perturbation theory with r²SCAN.", "The strongest bonds set the cubic forces' share, which says little of a loosely held atom.", "The carriers' medians are weighted by the heat that each mode carries, and that of the free path needn't be the product of the other two. These medians follow whichever modes still carry the heat, so more scattering can raise them.", "Branches are counted from the lowest at each wavevector.", "The phonons' mesh has 3,375 wavevectors, and a listed mode's share of the heat is that of all its equivalent wavevectors together. The modes nearest Γ also stand for the longer waves that the mesh misses, so their shares, and those of the lowest frequencies, depend on the mesh. The four-phonon rates are sampled at random, so the lifetime and share of a mode that is scattered mostly that way can be far off.", "Tunnelling between branches is in the conductivity, and is left out of the shares of the heat and of the medians.", "The grains' walls are taken to scatter every phonon.", "Wavevectors q are in the reciprocal axes of the conventional cell.", "The remaining notes are on the crystal's structure and ground state.", "In an intermetallic compound, boride, carbide or silicide of a transition metal, the gap in r²SCAN can be too wide as well as too narrow."], "values": {"conductivity_W_per_m_K": 39, "isotopically_pure_conductivity_W_per_m_K": 43, "conductivity_in_100_nm_grains_W_per_m_K": 29, "frequency_below_which_heat_is_carried_in_100_nm_grains_cm-1": {"50%": 224, "90%": 316}, "percent_of_heat_by_the_lowest_three_branches_in_100_nm_grains": 65, "lattice_thermal_diffusivity_mm2_per_s": 11, "isochoric_heat_capacity_MJ_per_m3_K": 3.53, "heat_carriers": {"median_free_path_nm": 24, "median_speed_km_per_s": 3.6, "median_lifetime_ps": 8.0, "percent_of_heat_capacity_that_carries_half_the_heat": 8.6}, "frequency_below_which_heat_is_carried_cm-1": {"50%": 214, "90%": 309}, "percent_of_heat_by_frequency_cm-1": {"0 to 50": 3, "50 to 100": 9, "100 to 150": 9, "150 to 200": 22, "200 to 250": 22, "250 to 300": 22, "300 to 350": 10, "over 350": 4}, "percent_of_heat_by_branch": {"1": 19, "2": 20, "3": 32, "4": 7, "5": 4, "6": 6, "7 to 12": 14}, "modes_that_carry_the_most_heat": [{"branch": 3, "at": "q = (1/15, 1/15, 1/15)", "equivalent_wavevectors": 8, "frequency_cm-1": 56, "speed_km_per_s": 8.1, "lifetime_ps": 28, "percent_of_heat": 1.9}, {"branch": 3, "at": "q = (1/3, 1/5, 1/15)", "equivalent_wavevectors": 48, "frequency_cm-1": 181, "speed_km_per_s": 6.8, "lifetime_ps": 10, "percent_of_heat": 1.8}, {"branch": 3, "at": "q = (2/5, 4/15, 2/15)", "equivalent_wavevectors": 48, "frequency_cm-1": 220, "speed_km_per_s": 5.8, "lifetime_ps": 11, "percent_of_heat": 1.5}, {"branch": 3, "at": "q = (7/15, 1/5, 1/15)", "equivalent_wavevectors": 48, "frequency_cm-1": 225, "speed_km_per_s": 5.7, "lifetime_ps": 12, "percent_of_heat": 1.5}, {"branch": 3, "at": "q = (1/5, 1/15, 1/15)", "equivalent_wavevectors": 24, "frequency_cm-1": 106, "speed_km_per_s": 7.8, "lifetime_ps": 8.0, "percent_of_heat": 1.1}, {"branch": 3, "at": "q = (7/15, 1/3, 1/15)", "equivalent_wavevectors": 48, "frequency_cm-1": 245, "speed_km_per_s": 4.9, "lifetime_ps": 10, "percent_of_heat": 1.0}, {"branch": 2, "at": "q = (1/15, 1/15, 1/15)", "equivalent_wavevectors": 8, "frequency_cm-1": 34, "speed_km_per_s": 5.0, "lifetime_ps": 40, "percent_of_heat": 1.0}, {"branch": 1, "at": "q = (1/15, 1/15, 1/15)", "equivalent_wavevectors": 8, "frequency_cm-1": 34, "speed_km_per_s": 5.0, "lifetime_ps": 40, "percent_of_heat": 1.0}], "heat_capacity_weighted_anharmonic_linewidth_percent_of_frequency": 0.34, "cubic_forces_at_classical_thermal_displacements_percent_of_harmonic": 13, "four_phonon_percent_of_heat_carrying_phonons_scattering": 16, "tunnelling_percent_of_conductivity": 1}, "structure": {"cell": {"a": 5.644}, "sites": [["Fe", "8c", 0.25, 0.25, 0.25], ["Ti", "4a", 0, 0, 0], ["Si", "4b", 0.5, 0.5, 0.5]], "relaxed_in": "r²SCAN", "starting_structure": "a calculated one from the Materials Cloud three-dimensional crystals database, as copied in the data set Massive Atomic Diversity"}, "ground_state": {"method": "r²SCAN", "program": "dft", "energy_above_hull_meV_per_atom": 0, "magnetic_order": "none"}, "notes_on_the_results": {"notes": ["The conductivity would be 26% higher without four-phonon scattering, and 2% lower in the relaxation-time approximation.", "Our own correction for the longest sound waves, which phono3py's mesh samples poorly, gives 3% of the conductivity.", "By the fitted force constants, the lowest optical mode at Γ is 314 cm⁻¹, with 56% of its kinetic energy on Ti and 38% on Fe; and the lowest mode of the waves that double the cell, at L, is 206 cm⁻¹, moving the atoms mostly across the wavevector, with 62% of its kinetic energy on Fe and 38% on Ti.", "A separate calculation of its harmonic spectrum, by frozen waves, found no imaginary mode at its own wavevectors."]}, "run_times": {"this_property": ["Drawing of randomly displaced supercells: 1 s on 4 vCPUs (AMD EPYC).", "r²SCAN single point, 72 runs: from 10 s (16 atoms, 3×3×3 k-mesh) to 35 s (32 atoms, 18 k-points) on 4 vCPUs (AMD EPYC), summing to 26 min.", "r²SCAN single point, 4 runs (32 atoms): from 16 s to 21 s (both of those: 36 k-points) on 16 vCPUs (AMD EPYC), summing to 76 s.", "r²SCAN DFPT permittivity and Born charges with their ground state (4 atoms, 8×8×8 k-mesh, further k-points of its own for the field's response): 12 s on 4 vCPUs (AMD EPYC).", "phono3py and FourPhonon, phonon Boltzmann transport with three-phonon scattering and randomly sampled four-phonon processes, after a fit of force constants to given forces (4 atoms, 3,375 three-phonon q-points): 98 s on 16 vCPUs (AMD EPYC).", "Together these used 2.5 vCPU-hours."]}}